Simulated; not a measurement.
{"formula": "Rb3La3PaSe8", "space_group": "R-3m", "property": "band gap", "method": {"name": "HSE06, without phonons or spin–orbit coupling", "program": "dft", "known_error": "We have no test on such magnets, and in our tests on four magnetic dioxides of actinides HSE06 missed the measured gap by 0.3 eV on average."}, "notes": ["Whether the gap is direct is judged in the zone of the magnetic cell, which is twice as large as the crystal's primitive cell and folds its bands.", "Spin–orbit coupling, which is left out, splits a partly filled f shell, and may change this gap markedly.", "The remaining notes are on the crystal's structure and ground state.", "Few compounds of Pa have been made, so a missing competing phase is likelier than usual.", "A partly filled 5f shell has several states in r²SCAN, and a calculation can end in one that is up to 0.1 eV per atom above the lowest, with another gap and another ranking of the magnetic orders.", "r²SCAN puts the filled 5f levels of protactinium too high and the empty ones too low, so the real gap may be much wider than r²SCAN's.", "r²SCAN+rVV10 can choose the wrong magnetic order, or give one to a crystal that really has none."], "caution": "The crystal's structure or ground state is in some doubt; see the notes after the results.", "values": {"band_gap_eV": 2.07, "gap_type": "direct", "least_direct_gap_eV": 2.07, "band_gap_with_spin_orbit_eV": null}, "structure": {"cell": {"a": 8.769, "c": 23.9}, "sites": [["Rb", "9d", 0.5, 0, 0.5], ["La", "9e", 0.5, 0, 0], ["Pa", "3a", 0, 0, 0], ["Se", "6c", 0, 0, 0.2653], ["Se", "18h", 0.1596, 0.8404, 0.0655]], "relaxed_in": "r²SCAN+rVV10", "starting_structure": "a calculated one from the Alexandria database"}, "ground_state": {"method": "r²SCAN+rVV10", "program": "dft", "energy_above_hull_meV_per_atom": 22, "band_gap_eV": 0.79, "band_gap_with_spin_orbit_eV": 0.65, "magnetic_order": "antiferromagnetic", "kind_of_order_is_decided_in_this_method": false}, "notes_on_the_results": {"notes": ["HSE06 with spin–orbit coupling isn't set up here for magnets. The change that the coupling makes in r²SCAN+rVV10 would leave a gap of 1.92 eV, but what it does to this partly filled shell there needn't hold in HSE06.", "The remaining notes are on the crystal's structure and ground state.", "The ground state's moments on protactinium are the spins alone, without the orbital moments that spin–orbit coupling brings. The real moments on protactinium, and their order, may be quite different, or they may vanish.", "The magnetic order is undecided, since the lowest states are too close to rank with confidence. The spins lie 8.8 Å or more apart and hardly couple, so they would be paramagnetic at all but the lowest temperatures.", "The ground state's band edges weren't searched for again with spin–orbit coupling, so its gap with that may be too wide."]}, "run_times": {"this_property": ["HSE06 single point with band energies, 2 runs (30 atoms, 4 k-points, bands at 7 k-points, spin-polarised): 21 to 22 min each on 32 vCPUs (Intel Xeon).", "PBEsol+U single point, with its SCF unconverged (30 atoms, 4 k-points, spin-polarised): 8.3 min on 4 vCPUs (Intel Xeon).", "PBEsol+U single point, 2 runs (30 atoms, 4 k-points, spin-polarised): 55 s to 3.8 min each on 4 vCPUs (Intel Xeon).", "PBEsol+U search for the lowest filling of the orbitals (30 atoms, 4 k-points, spin-polarised, light settings): 40 s on 16 vCPUs (AMD EPYC).", "Together these used 24 vCPU-hours."]}}